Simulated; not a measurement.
{"formula": "K3YU2O9", "space_group": "P-3m1", "property": "Bader charges", "method": {"name": "r²SCAN, with Bader's analysis of the density", "program": "our DFT code", "known_error": "In our tests on over 100 crystals, our DFT code's and VASP's mean charges of an element differed by 0.01 e in the median, and by about 0.3 e at most, in perchlorates, where our DFT code's match a calculation with all the electrons."}, "notes": ["A Bader charge is not an oxidation state: in a salt it's usually smaller, and in an alloy it also counts how the atoms share the space.", "Our own script averages the atoms' charges, and gives any maximum of the density on a bond between two like atoms of a non-metal or metalloid to those atoms.", "The values leave out spin–orbit coupling.", "The remaining notes are on the crystal's structure and ground state.", "Where empty 5f levels set the gap, that in r²SCAN can be far narrower than a hybrid functional's, and we haven't tested it against measurement.", "With spin–orbit coupling a gap in r²SCAN is usually too narrow, so it needn't be nearer the real one than the gap without."], "values": {"mean_charges_e": {"K": 0.86, "Y": 2.26, "U": 2.98, "O": -1.2}, "mean_basin_volumes_Å3": {"K": 18.4, "Y": 12.5, "U": 14.2, "O": 15.6}}, "structure": {"cell": {"a": 6.06, "c": 7.424}, "sites": [["K", "1a", 0, 0, 0], ["K", "2d", "1/3", "2/3", 0.3388], ["Y", "1b", 0, 0, 0.5], ["U", "2d", "1/3", "2/3", 0.8315], ["O", "3e", 0.5, 0, 0], ["O", "6i", 0.1743, 0.8257, 0.677]], "relaxed_in": "r²SCAN", "starting_structure": "a calculated one from the Alexandria database"}, "ground_state": {"method": "r²SCAN", "program": "our DFT code", "energy_above_hull_meV_per_atom": 9, "magnetic_order": "none"}, "run_times": {"this_property": ["Our DFT code, r²SCAN single point with Bader charges (15 atoms, 144 k-points): 27 s on 4 vCPUs (Intel Xeon)."]}}